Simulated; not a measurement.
{"formula": "BaZrO3", "space_group": "Pm-3m", "property": "relaxed structure and formation energy", "method": {"name": "r²SCAN", "program": "dft", "known_error": "On oxides and halides in our tests, it missed measured formation enthalpies by 0.07 eV per atom and volumes by 1% on average. Its competing phases and elements may have used any of our builds. Put on one zero, their energies agreed within 0.13 meV per atom in nine of ten, but about one magnetic run in fifty ended in another state."}, "notes": ["A learned potential took the relaxation's first steps, and DFT finished it. No distortion of lower symmetry was looked for, except any that an order of spins or orbitals brings, so the crystal may be unstable against one.", "The hull is built from a list of measured and predicted phases of these elements, in the same method. Most of those were relaxed by a learned potential and then loosely by DFT, which in a few left the potential's cell as it was.", "In our tests the cohesive energies of 22 transition metals missed by 0.4 eV per atom on average, and a compound carries its elements' errors in proportion.", "The formation energy is relative to bcc Ba, ω-Zr (lower in r²SCAN than its usual form) and O₂ molecules.", "The gap in r²SCAN is typically 20 to 30% too narrow, by our tests."], "structure": {"cell": {"a": 4.205}, "sites": [["Ba", "1a", 0, 0, 0], ["Zr", "1b", 0.5, 0.5, 0.5], ["O", "3c", 0, 0.5, 0.5]], "relaxed_in": "r²SCAN", "before_relaxation": {"source": "a calculated one from the Open Quantum Materials Database", "space_group": "P4mm", "cell": {"a": 4.225, "c": 4.226}, "sites": [["Ba", "1a", 0, 0, 0], ["Zr", "1b", 0.5, 0.5, 0.4944], ["O", "1b", 0.5, 0.5, 0.9902], ["O", "2c", 0.5, 0, 0.4866]]}}, "values": {"formation_energy_eV_per_atom": -3.596, "energy_above_hull_meV_per_atom": 0, "cohesive_energy_eV_per_atom": 6.85, "band_gap_eV": 3.73, "gap_is_direct": false, "least_direct_gap_eV": 3.96, "density_g_per_cm3": 6.18, "volume_Å3_per_atom": 14.87, "magnetic_order": "none", "dimensions_of_bonding": 3, "is_polar": false, "nearest_neighbours_Å": {"Zr–O": 2.1, "Ba–O": 2.97}, "neighbours": {"Ba": "12 O at 2.97 Å [BaO₁₂ cuboctahedron]", "Zr": "6 O at 2.10 Å [ZrO₆ octahedron]", "O": "2 Zr at 2.10 Å (180° apart) and 4 Ba at 2.97 Å"}, "shortest_distances_of_other_pairs_Å": {"Ba–Zr": 3.64}, "lowest_mixture_of_other_formulas": [{"formula": "Ba4Zr3O10", "space_group": "I4/mmm", "share_of_atoms": 0.85, "formation_energy_eV_per_atom": -3.509, "structure_is_from": "Alexandria"}, {"formula": "ZrO2", "space_group": "P2_1/c", "share_of_atoms": 0.15, "formation_energy_eV_per_atom": -3.742, "structure_is_from": "the Materials Project"}], "energy_above_that_mixture_meV_per_atom": -52}, "measured": ["Measured at an unlisted temperature: a = 4.191 Å (Levin et al., Journal of Solid State Chemistry 175, 170, 2003; COD 1532743). The relaxed volume is 1.0% larger.", "The measured enthalpy of formation is −3.689 eV per atom, at room temperature, taken here to be of the form with space group Pm-3m (quoted by Friedrich et al., arXiv:1811.08952, 2018).", "The measured optical gap is 4.76 eV, assuming an indirect gap, at an unstated temperature, from a Tauc plot of transmission, on a single crystal, taken here to be of the form with space group Pm-3m (Xin et al., CrystEngComm, 2019).", "The measured isotropic shear modulus is 97.2 GPa, at 298 K, on a 96% dense polycrystal (Goretta et al., Physica C: Superconductivity, 1998).", "The measured isotropic Young's modulus is 240.5 GPa, at 298 K, on a 96% dense polycrystal (Goretta et al., Physica C: Superconductivity, 1998).", "The measured isotropic Poisson's ratio is 0.237, at 298 K, on a 96% dense polycrystal (Goretta et al., Physica C: Superconductivity, 1998).", "The measured Debye temperature is 544 K, by ultrasonic pulse echo (quoted by Knight, Journal of Materials Science, 2020).", "The measured melting point is 2923 K (assessed by Kracek, U.S. Geological Survey Bulletin 1144-D, 1963).", "The measured heat capacity is 21.4 J/(K·mol of atoms), at 298 K, by adiabatic calorimetry (Ahrens and Maier, Thermochimica Acta, 2006).", "The measured standard entropy is 25.1 J/(K·mol of atoms), at 298 K, by adiabatic calorimetry (Ahrens and Maier, Thermochimica Acta, 2006).", "The measured mean linear thermal expansion is 7.13 × 10⁻⁶/K, from 295 to 1,150 K, by x-ray diffraction, on a powder (Jacob and Waseda, Metallurgical and Materials Transactions B, 1995).", "The measured thermal conductivity of the lattice is 7.5 W/(m K), at 300 K, by the flash method, on a single crystal (Tachibana et al., Applied Physics Express, 2024).", "The measured highest infrared-active phonon that isn't an LO mode is 516 cm⁻¹, at room temperature, by infrared reflectivity, on a single crystal (Gim et al., arXiv:2206.14042, 2022).", "The measured static permittivity is 36, by dielectric measurements, on a polycrystal (Levin et al., Journal of Solid State Chemistry, 2003).", "The measured isotropic chemical shift of its O atoms is 376 ppm, relative to liquid water (quoted by de Wijs et al., arXiv:1609.03770, 2016).", "A measured enthalpy of formation is usually for about 298 K, and from the elements in their standard states. It includes zero-point motion and the heat that the compound and its elements take up from 0 K, which a calculated formation energy leaves out.", "Measured: band gap 5.0 eV (perovskite, powder, optical spectroscopy).", "Measured: band gap 4.8 eV (cubic perovskite, powder, UV-visible spectroscopy).", "Measured: band gap 5.3 eV (cubic perovskite).", "Measured: density 6.26 g/cm³ (cubic, theoretical (X-ray) density).", "Measured: density 6.26 g/cm³ (cubic, theoretical density).", "Measured: density 6.23 g/cm³ (cubic perovskite, theoretical density).", "Measured: formation enthalpy -1780 kJ/mol (cubic perovskite, powder, 298.15 K, emf third-law analysis combined with binary oxide data).", "Measured: formation enthalpy -1780 kJ/mol (298 K, Barin's thermochemical tables).", "Measured: smallest direct gap 4.86 eV (cubic perovskite, UV-visible transmittance).", "Measured: smallest direct gap 4.89 eV (cubic perovskite, UV-visible transmittance).", "Measured: volume 14.73 Å³/atom (diffraction)."], "notes_on_the_results": {"notes": ["The crystal's relaxation began in space group P4mm with 5 atoms in the primitive cell, and ended within 0.03 Å of the higher symmetry of space group Pm-3m.", "Through its 12 O, Ba shares faces with 6 Ba and 8 Zr, and corners with 12 Ba. Through its 6 O, Zr shares faces with 8 Ba, and corners with 6 Zr (Zr–O–Zr 180°).", "Another structure of this formula, one from the Materials Project in space group I4/mcm, is level with the crystal, and has nearly the same volume.", "The relaxed crystal is itself among the listed phases, one from the Materials Project, and the Materials Project or the COD lists a sample in its space group.", "No moments survive from a start with parallel spins.", "The band gap is indirect, from R to Γ. The least direct gap lies at Γ."]}, "run_times": {"relaxation_and_ground_state": ["The learned potential PET-MAD, first guess at the structure, which DFT may not use (5 atoms): 11 s on 4 vCPUs (AMD EPYC).", "r²SCAN single point (5 atoms, 128 k-points, spin-polarised): 7 s on 4 vCPUs (AMD EPYC).", "r²SCAN relaxation, 2 runs (5 atoms): 10 s (490 k-points, 3 steps) and 11 s (128 k-points, 6 steps) on 4 vCPUs (AMD EPYC).", "r²SCAN single point with band energies, 2 runs (5 atoms, 128 k-points): 5 s (bands at 6 k-points) and 15 s (bands at 98 k-points) on 4 vCPUs (AMD EPYC).", "Together these used 3.9 vCPU-minutes."]}}